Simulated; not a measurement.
{"material": "amorphous SiO₂/largely crystalline HfO₂ with an oxide layer of 50% Tb and 50% Ti", "family": "dipole layers between amorphous silica and largely crystalline hafnia", "design": {"dopant": "Tb", "codopant": "Ti", "share": 50}, "added_cations_1e14_per_cm2": {"Tb": 3.63, "Ti": 3.63}, "method": "Learned potentials made this structure. NEP89 quenched the two films, and PET-MAD relaxed them, and then, with every mass set to 25 u, melted the middle of the stack at 5000 K, held it at 3200 K for 4.5 ps, cooled it to 1400 K in 9 ps and then to 100 K, and relaxed it. r²SCAN in our DFT code at 500 eV (PAW, Γ point, dipole correction) then relaxed it for up to 12 steps, towards 0.12 eV/Å. Atoms tagged 0 stayed where the potentials put them, and those tagged 2 moved as one body. The undoped stacks' and crystalline oxides' values were calculated beforehand in our DFT code, with the same PAW files. A threshold shift is the vacuum step of a blank, which is the same stack with a layer of HfO₂, less this stack's. The learned potential is poor for open 4f shells, so it melted Y in place of Tb, and only the DFT relaxation tells the two apart. There Tb is trivalent, with its 4f electrons held in the core, so their levels are left out of the gap.", "check_against_measurements": "This method missed its check: for six elements, differences between mean shifts were 0.32 V off, where 0.25 was allowed and predicting no change gives 0.44. That supports a large change's direction, and not its size. The other quantities are unchecked. No measured shift was compared for Tb. Measured with Ti alone, in other stacks: about +0.25 V for 1 nm of its oxide (Maeng et al., Applied Physics Letters 96, 082905, 2010).", "limits": "There is no silicon channel, gate metal or fixed charge, and the layer was put at the interface by hand. The potentials have no explicit long-range electrostatics. PET-MAD's energies favour large dipoles more than r²SCAN's do, so it probably exaggerates differences between layers. The slab's free faces can set its gap. The melt's height is fixed by an assumed volume for each oxide, which the added thickness mostly repeats.", "note": "This is one small glass. Its step scatters from glass to glass by 0.6 to 1.2 V, depending on the layer, so only the mean of many is a prediction. A state's shares are as our DFT code divides it among the atoms, and another division would give other shares.", "caution": "Some of these results are doubtful; see the notes after them.", "zero_of_the_shifts": "The blank only adds HfO₂ to HfO₂, which should shift nothing, yet its vacuum step lies 0.26 ± 0.05 V from that of the stack with no layer, for an unknown cause. So the zero of these shifts is unsure by about that much, and those from the blank were mostly more negative than the measured ones. This layer's mean shift is negative from the blank and positive from the stack with no layer, so the calculation doesn't show which way it moves a threshold.", "threshold_shift_of_all_cells_V": {"mean": -0.234, "standard_error": 0.068, "cells": 128, "mean_from_the_stack_with_no_layer": 0.031}, "r2SCAN": {"vacuum_step_hafnia_less_silica_eV": -1.5, "slab_gap_eV": 3.637, "highest_filled_state_shares": {"O": 0.95, "Si": 0.0, "Hf": 0.05, "Tb": 0.0, "Ti": 0.0}, "lowest_empty_state_shares": {"O": 0.23, "Si": 0.01, "Hf": 0.02, "Tb": 0.01, "Ti": 0.73}, "threshold_shift_V": -0.085, "largest_force_left_eV_per_angstrom": 0.119, "dopants": {"Tb": {"effective_coordination_number": 5.28, "oxygen_bond_angstrom": 2.282, "share_of_its_oxygens_on_Si": 0.47, "share_of_its_oxygens_on_Hf": 0.41}, "Ti": {"effective_coordination_number": 4.25, "oxygen_bond_angstrom": 1.871, "share_of_its_oxygens_on_Si": 0.36, "share_of_its_oxygens_on_Hf": 0.29}}, "Si_O_Si_bridges": 41, "oxygens_on_one_Si": 14, "O_O_bonds": 0}, "structure_from_the_learned_potentials": {"cell_angstrom": [10.5, 10.5, 29.0], "elements": "O O Si O O O O Si O O O Si O O O Si O Si Si O O O O O O O Si O Si Si O O O Si O O Si O Si O Si O O O O Si O O Si O Si O O O O Si O O Si O O Si Si O O Si Si O Si Si O O O Hf O Hf O Hf Hf Hf Hf Hf O O O O O Hf O O O O O O O Hf O Hf O Hf O Hf O O Hf O Hf O Hf O O O Hf O O O O Hf O O O O O Hf O Hf Hf O O O Hf O Hf O O O O Hf O Hf O O O O O O O O O Tb O Tb Ti Tb O O O O O Ti Tb O O Ti Ti O", "tags": "0111011001111001111101001101100101010000011001100000110001111011000011011112221212222212111212112221222111221211112221221212112112111111222221211111111111111111111111", "positions_angstrom": [[8.967, 6.445, 8.254], [7.666, 0.928, 12.915], [8.446, 5.981, 16.609], [4.86, 6.707, 9.919], [9.405, 0.626, 8.14], [8.372, 6.294, 12.491], [9.25, 4.936, 10.369], [9.169, 3.607, 6.385], [5.308, 5.463, 5.426], [3.241, 0.983, 11.23], [7.768, 8.934, 12.346], [7.418, 7.442, 11.86], [1.393, 1.17, 14.332], [7.286, 8.563, 8.018], [1.901, 3.538, 7.667], [1.929, 10.205, 13.932], [8.417, 0.274, 10.517], [2.052, 4.328, 9.079], [9.68, 10.417, 9.567], [2.729, 9.515, 9.769], [4.008, 9.13, 7.507], [3.671, 4.644, 9.129], [6.119, 5.39, 7.859], [0.86, 5.498, 8.927], [1.633, 9.767, 12.364], [5.516, 2.347, 11.309], [3.455, 10.267, 8.502], [1.735, 4.131, 14.803], [2.01, 10.429, 10.922], [6.698, 5.622, 6.307], [3.082, 10.198, 5.345], [0.577, 0.383, 10.271], [2.336, 0.606, 7.678], [7.4, 10.389, 11.711], [7.866, 4.524, 5.96], [8.466, 4.968, 17.942], [9.377, 0.523, 6.513], [7.292, 7.122, 5.951], [1.704, 3.716, 6.064], [3.676, 7.601, 5.211], [1.979, 0.696, 6.084], [1.815, 6.593, 15.183], [5.843, 7.198, 12.28], [3.804, 6.419, 7.391], [4.608, 0.813, 9.025], [7.83, 0.745, 14.517], [5.06, 4.743, 11.706], [8.884, 2.026, 6.061], [8.414, 7.812, 8.928], [9.402, 3.874, 7.97], [4.685, 5.792, 8.582], [0.396, 0.261, 5.936], [1.789, 3.66, 10.51], [9.869, 5.739, 15.894], [2.661, 4.949, 5.502], [9.754, 5.168, 8.875], [0.123, 4.007, 5.703], [10.205, 4.378, 12.764], [6.032, 3.563, 12.27], [3.291, 6.463, 12.267], [7.606, 7.392, 10.266], [7.172, 8.71, 6.384], [8.892, 4.836, 11.92], [3.615, 10.04, 13.977], [8.358, 9.813, 6.015], [4.127, 9.036, 5.89], [3.829, 6.07, 5.808], [2.122, 2.226, 5.508], [4.718, 6.306, 11.493], [4.798, 1.034, 10.683], [5.762, 9.239, 5.718], [9.65, 8.801, 9.302], [7.166, 5.626, 15.697], [7.167, 3.183, 18.509], [0.11, 9.562, 20.192], [3.778, 9.381, 22.254], [0.276, 5.5, 23.734], [2.025, 1.545, 23.357], [5.641, 5.953, 19.671], [7.273, 4.137, 22.264], [3.944, 8.401, 18.239], [2.026, 6.797, 23.362], [9.016, 5.548, 21.782], [7.278, 7.945, 23.789], [9.013, 0.297, 21.771], [0.275, 7.943, 23.785], [3.814, 9.846, 19.981], [0.275, 4.134, 22.259], [7.292, 9.611, 20.12], [5.62, 9.799, 18.043], [5.333, 2.051, 18.643], [5.528, 8.267, 21.973], [3.786, 7.0, 19.827], [2.024, 5.546, 21.779], [2.666, 6.676, 17.58], [9.624, 0.928, 16.574], [7.273, 2.692, 23.787], [7.275, 9.383, 22.254], [9.022, 3.021, 21.97], [9.154, 5.809, 19.695], [9.024, 8.267, 21.97], [0.274, 9.382, 22.256], [7.27, 0.25, 23.728], [3.867, 3.654, 16.259], [7.302, 8.548, 18.339], [2.002, 4.372, 17.985], [9.021, 1.547, 23.356], [5.524, 3.021, 21.973], [1.758, 0.067, 19.561], [5.527, 5.549, 21.78], [5.514, 4.625, 18.209], [0.263, 1.681, 20.183], [0.64, 2.8, 18.541], [5.705, 7.282, 18.113], [3.777, 0.247, 23.727], [2.027, 3.018, 21.968], [0.276, 2.69, 23.78], [9.151, 0.572, 19.676], [5.522, 0.298, 21.769], [3.776, 7.942, 23.784], [7.375, 1.647, 19.92], [2.026, 8.268, 21.97], [7.288, 4.451, 20.149], [5.527, 6.796, 23.367], [9.038, 2.294, 18.166], [3.857, 3.31, 18.315], [5.523, 1.543, 23.357], [0.296, 6.782, 19.032], [0.458, 2.58, 16.473], [0.267, 0.25, 23.727], [5.702, 0.432, 19.715], [0.263, 4.388, 20.01], [2.074, 5.821, 19.507], [5.907, 3.585, 13.896], [2.063, 9.11, 18.138], [0.443, 0.556, 18.012], [7.272, 5.5, 23.744], [9.024, 6.798, 23.366], [3.772, 2.69, 23.786], [3.776, 4.134, 22.261], [2.022, 0.295, 21.774], [2.51, 1.92, 18.9], [3.775, 5.5, 23.736], [3.708, 4.403, 20.064], [7.539, 7.025, 19.764], [4.218, 8.693, 16.144], [8.514, 10.19, 17.878], [3.365, 2.781, 13.45], [8.928, 10.198, 15.117], [2.189, 4.355, 12.456], [1.444, 9.056, 14.944], [3.416, 7.682, 14.273], [2.767, 5.357, 16.119], [10.018, 3.828, 14.914], [6.35, 0.373, 15.098], [3.594, 1.151, 16.152], [4.306, 5.877, 15.291], [6.643, 3.117, 16.528], [5.849, 10.369, 11.187], [5.792, 4.322, 15.576], [0.764, 7.809, 16.763], [7.615, 3.832, 12.013], [8.577, 2.111, 15.105], [4.642, 10.388, 15.555], [2.666, 2.46, 14.99], [8.612, 7.51, 17.162]]}, "structure_after_r2SCAN": {"cell_angstrom": [10.5, 10.5, 29.0], "elements": "O O Si O O O O Si O O O Si O O O Si O Si Si O O O O O O O Si O Si Si O O O Si O O Si O Si O Si O O O O Si O O Si O Si O O O O Si O O Si O O Si Si O O Si Si O Si Si O O O Hf O Hf O Hf Hf Hf Hf Hf O O O O O Hf O O O O O O O Hf O Hf O Hf O Hf O O Hf O Hf O Hf O O O Hf O O O O Hf O O O O O Hf O Hf Hf O O O Hf O Hf O O O O Hf O Hf O O O O O O O O O Tb O Tb Ti Tb O O O O O Ti Tb O O Ti Ti O", "tags": "0111011001111001111101001101100101010000011001100000110001111011000011011112221212222212111212112221222111221211112221221212112112111111222221211111111111111111111111", "positions_angstrom": [[8.967, 6.445, 8.254], [7.543, 0.913, 12.836], [8.332, 5.854, 16.478], [4.852, 6.766, 9.867], [9.405, 0.626, 8.14], [8.272, 6.24, 12.474], [9.202, 4.926, 10.352], [9.169, 3.607, 6.385], [5.308, 5.463, 5.426], [3.217, 0.938, 11.221], [7.754, 8.915, 12.334], [7.37, 7.433, 11.847], [1.314, 1.076, 14.196], [7.286, 8.563, 8.018], [1.901, 3.538, 7.667], [1.858, 10.107, 13.853], [8.372, 0.239, 10.477], [2.046, 4.321, 9.081], [9.664, 10.404, 9.559], [2.708, 9.492, 9.735], [4.008, 9.13, 7.507], [3.66, 4.662, 9.158], [6.119, 5.39, 7.859], [0.86, 5.498, 8.927], [1.634, 9.634, 12.286], [5.515, 2.315, 11.249], [3.455, 10.267, 8.502], [1.57, 3.974, 14.755], [1.989, 10.391, 10.889], [6.698, 5.622, 6.307], [3.082, 10.198, 5.345], [0.55, 0.374, 10.279], [2.336, 0.606, 7.678], [7.347, 10.34, 11.653], [7.866, 4.524, 5.96], [8.314, 4.827, 17.789], [9.377, 0.523, 6.513], [7.292, 7.122, 5.951], [1.704, 3.716, 6.064], [3.676, 7.601, 5.211], [1.979, 0.696, 6.084], [1.739, 6.458, 14.896], [5.782, 7.248, 12.263], [3.804, 6.419, 7.391], [4.608, 0.813, 9.025], [7.683, 0.643, 14.417], [5.405, 4.793, 11.483], [8.884, 2.026, 6.061], [8.414, 7.812, 8.928], [9.402, 3.874, 7.97], [4.685, 5.792, 8.582], [0.396, 0.261, 5.936], [1.744, 3.618, 10.482], [9.8, 5.669, 15.82], [2.661, 4.949, 5.502], [9.754, 5.168, 8.875], [0.123, 4.007, 5.703], [10.19, 4.416, 12.73], [6.091, 3.513, 12.188], [3.332, 6.281, 12.158], [7.594, 7.394, 10.258], [7.172, 8.71, 6.384], [8.854, 4.813, 11.898], [3.537, 9.975, 13.95], [8.358, 9.813, 6.015], [4.127, 9.036, 5.89], [3.829, 6.07, 5.808], [2.122, 2.226, 5.508], [4.775, 6.268, 11.41], [4.771, 1.0, 10.674], [5.762, 9.239, 5.718], [9.659, 8.789, 9.298], [7.132, 5.408, 15.507], [6.969, 3.028, 18.382], [-0.103, 9.41, 20.03], [3.554, 9.223, 22.088], [0.052, 5.342, 23.567], [1.801, 1.386, 23.191], [5.427, 5.811, 19.504], [7.049, 3.979, 22.098], [3.718, 8.273, 18.092], [1.802, 6.639, 23.196], [8.792, 5.389, 21.616], [7.054, 7.787, 23.622], [8.789, 0.138, 21.604], [0.051, 7.785, 23.618], [3.614, 9.69, 19.817], [0.051, 3.976, 22.093], [7.046, 9.45, 19.953], [5.405, 9.72, 17.831], [5.124, 1.956, 18.579], [5.304, 8.109, 21.807], [3.556, 6.849, 19.654], [1.8, 5.388, 21.612], [2.45, 6.544, 17.387], [9.435, 0.802, 16.464], [7.049, 2.534, 23.62], [7.051, 9.225, 22.088], [8.798, 2.863, 21.804], [8.959, 5.684, 19.547], [8.8, 8.109, 21.804], [0.05, 9.224, 22.089], [7.046, 0.092, 23.562], [3.721, 3.568, 16.098], [7.084, 8.42, 18.169], [1.808, 4.233, 17.833], [8.797, 1.388, 23.19], [5.3, 2.862, 21.806], [1.551, -0.077, 19.405], [5.303, 5.391, 21.614], [5.313, 4.516, 18.018], [0.06, 1.532, 20.049], [0.444, 2.67, 18.418], [5.485, 7.173, 17.974], [3.553, 0.089, 23.561], [1.803, 2.859, 21.801], [0.052, 2.532, 23.613], [8.949, 0.43, 19.53], [5.298, 0.139, 21.602], [3.552, 7.784, 23.618], [7.165, 1.487, 19.778], [1.802, 8.109, 21.804], [7.064, 4.313, 19.986], [5.303, 6.638, 23.2], [8.836, 2.159, 18.058], [3.648, 3.166, 18.141], [5.299, 1.385, 23.191], [0.096, 6.641, 18.895], [0.235, 2.456, 16.372], [0.043, 0.091, 23.56], [5.484, 0.292, 19.558], [0.05, 4.243, 19.864], [1.861, 5.672, 19.349], [5.777, 3.522, 13.781], [1.848, 8.971, 17.977], [0.246, 0.422, 17.883], [7.048, 5.342, 23.578], [8.8, 6.639, 23.2], [3.548, 2.531, 23.62], [3.552, 3.976, 22.094], [1.798, 0.136, 21.608], [2.313, 1.779, 18.756], [3.551, 5.341, 23.57], [3.51, 4.256, 19.895], [7.339, 6.882, 19.579], [4.031, 8.552, 16.034], [8.298, 10.06, 17.73], [3.255, 2.781, 13.32], [8.801, 10.092, 14.963], [2.012, 4.39, 12.438], [1.332, 8.953, 14.832], [3.39, 7.6, 14.105], [2.635, 5.261, 15.941], [9.834, 3.719, 14.825], [6.22, 0.227, 14.999], [3.48, 1.083, 16.09], [4.216, 5.78, 15.174], [6.41, 2.936, 16.414], [5.793, 10.304, 11.158], [5.648, 4.206, 15.473], [0.59, 7.657, 16.522], [7.714, 3.676, 12.09], [8.383, 2.006, 15.042], [4.532, 10.282, 15.563], [2.584, 2.368, 14.842], [8.4, 7.391, 16.995]]}, "notes_on_the_results": {"known_limit": "Where our DFT code holds a lanthanide's 4f shell in the core, it uses pslibrary's PAW files with an added f projector. That projector was set by agreement with VASP, so a repeat in VASP isn't wholly independent. "}, "run_times": ["melt and quench of 2 cells with the learned potential PET-MAD, 64 runs (166 atoms): 2,041 to 7,983 s each on 4 vCPUs (AMD EPYC, Intel Xeon).", "r²SCAN relaxation in our DFT code, 128 runs (166 atoms): 125 to 1,268 s each on 16 vCPUs (AMD EPYC, Intel Xeon).", "HSE06 single point in our DFT code, 4 runs (166 atoms): 578 to 921 s each on 16 vCPUs (AMD EPYC, Intel Xeon)."]}